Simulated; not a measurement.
{"property": "formation energy and charge levels of a defect in a 2D semiconductor or insulator", "host": "monolayer GaS (GaSe type)", "formula": "GaS", "defect": "a vacancy on a site of S beside a vacancy on a site of S in the same plane of atoms", "symbol": "v_S–v_S", "series": ["Atoms on a site of S, beside a vacancy on a site of S in the same plane of atoms, in monolayer GaS, with what is put in changing", "Monolayers with a vacancy on the site of an anion beside a vacancy on the site of an anion in the same plane of atoms, with the host changing"], "method": "Plane-wave PAW DFT in our DFT code, on a free-standing monolayer that repeats only in its plane, with no symmetry and no vibrations. r²SCAN+rVV10 made 73 rough relaxations in a cell of 48 sites at one k-point, from different sites, remade bonds, random moves and net spins, and from the lowest neutral shapes among 120 relaxations in the learned potential PET-MAD and in another. r²SCAN+rVV10 relaxed the lowest few at each charge in the main cell of 144 sites at Γ, and HSE06, which has no dispersion here, relaxed the lowest few of those, and each charge's shape at the next. r²SCAN+rVV10 also tried HSE06's lowest. rev-vdW-DF2 relaxed only r²SCAN+rVV10's lowest, or failing that HSE06's. Each of these three functionals has its own lattice, which is held. Forces were brought under 0.025 eV/Å. The charges from −2 to +2 were tried. The screened hybrid is a single point on HSE06's structure. It is r²SCAN with a share of exact exchange that follows the sheet's calculated screening, from 15% at short range to 100% at long range. Spin–orbit coupling is only in the values that name it, which are single points with any moment along the normal. Each listed charge's lowest state in the main cell was tested by our DFT code's search for lower electronic states. A charged cell is corrected to a lone defect by our own form of the dielectric-slab correction (after Komsa and others, Phys. Rev. X 4, 031044), with r²SCAN+rVV10's static polarisabilities and the far atoms' potentials.", "lab_check_and_known_error": "This kind missed its lab check for levels, sites and ionisation energies, and passed it for the type of doping. The levels were measured by tunnelling in Mo and W dichalcogenides on substrates, while these sheets are free, and are themselves uncertain by 0.1 to 0.35 eV. With spin–orbit shifts added, HSE06's one-electron levels missed 21 measured depths by 0.30 eV on average (14% of the gap, against a mark of 10%), mostly by being shallower, and ordered 87% of clearly different pairs rightly. Its charge transition levels missed 12 by 0.29 eV (15%), the screened hybrid's by 0.27 (14%), and both ordered only 55% rightly. HSE06 had the measured type of doping in 24 of 26 cases, and the site, shape or spin in 10 of 14, some of them measured on thicker crystals, and two hosts' ionisation energies missed by 3% on average. Before doubtful measurements were set aside those were 25 of 29, 10 of 15 and, for three hosts, 6%. No formation energy was checked against a measurement. In r²SCAN+rVV10, and mostly in Mo and W dichalcogenides, a cell about twice as large moved formation energies and levels by 0.02 eV on average (under 1% of the mean energy or gap), though a shallow carrier's can move by 0.2. In that functional VASP repeated 49 formation energies to 0.02 eV on average (0.7% of their mean size), and 99 levels to under 0.01 eV (0.3% of the gap). In 59 cases from across this kind, a search with three times the starts found an HSE06 state that was over 0.1 eV lower (4% of a typical gap) at 10 of 195 charges, by up to 0.85 eV, though at none in a Mo or W dichalcogenide.", "definitions": "A defect counts as named while its guests stay near their sites and no other atom leaves its own by most of a bond. Other defects of the same atoms, such as swaps, weren't searched in full. Charge transition levels are thermodynamic, between the lowest shapes and spins found at each charge, and include the weakly screened energy of charging a sheet in vacuum. Of the band gaps, only the screened hybrid's and G₀W₀'s have that energy too, so a level just beyond another method's edge (a negative depth) can be inside a free sheet's gap. The screened hybrid's depths can be a few tenths of an eV too large, as its gap is mostly wider than G₀W₀'s and lacks spin–orbit coupling. A substrate or a dielectric would narrow the gap, and make donors and acceptors shallower. A carrier spreads over the cell if its mean weight on the outer half of the atoms is over 60% of that on all. A charge that is only such a carrier isn't counted, and a method that doesn't hold a charge has no value for its levels. A defect that is positive at mid-gap acts as a donor, and one that is negative as an acceptor, while a neutral one may still be a deep trap. There two charges are given where a level lies within 0.1 eV, and a neutral defect's spread carrier counts as given up. The screening length is 2π times the in-plane polarisability. One-electron levels are Kohn–Sham eigenvalues above that method's valence band, aligned by the far atoms with no charge correction. They're among the ten bands on either side of the last filled one, less those that spread over the cell. Without spin or spin–orbit coupling each holds two electrons. HSE06's solid reservoirs have r²SCAN+rVV10's cells, which are scaled to its own minimum unless they hold layers, chains or molecules. In a limit that is rich in one of the host's elements, the monolayer sets the other's, and no further compound is considered. A method in which the monolayer is unstable against its elements has no such limits. Heights count from the bent sheet, and nearest atoms are in Å from the defect's middle, with z along the normal. Moments are Hirshfeld's. A small v is a vacancy.", "notes": [], "host_values": {"lattice_constants_Å": {"HSE06": [3.598], "r²SCAN+rVV10": [3.577], "rev-vdW-DF2": [3.61]}, "bonds_in_HSE06_Å": {"Ga–S": [2.33], "Ga–Ga": [2.46]}, "band_gap_eV": {"HSE06": 3.24, "screened hybrid": 4.29, "r²SCAN+rVV10": 2.81, "rev-vdW-DF2": 2.43, "r²SCAN+rVV10 with spin–orbit coupling": 2.8, "G₀W₀ from r²SCAN, on HSE06's structure": 4.25}, "valence_band_from_the_vacuum_eV": {"HSE06": -6.78, "screened hybrid": -7.34, "r²SCAN+rVV10": -6.49, "rev-vdW-DF2": -6.45, "r²SCAN+rVV10 with spin–orbit coupling": -6.49}, "static_screening_length_in_r²SCAN+rVV10_Å": 32.8, "carriers_trapped_by_the_perfect_sheet": {"about": "In the same cells and methods, the sheet with no defect was searched for a pair of holes or of electrons that traps itself, from joined atoms and broken bonds, and in HSE06 for a single carrier, from a few distortions. A positive depth means that they are lower trapped than in the band, and a negative one that the state is metastable. No barrier to trapping was calculated, and none of this was checked against a measurement.", "states": [{"carriers": "two electrons", "structure_in_HSE06": "Of the host's atoms, these have drawn together: Ga–Ga from 4.36 to 2.71 Å. Of the host's atoms, these have drawn apart: Ga–S from 2.33 to 3.26 Å and Ga–S from 2.33 to 3.27 Å.", "transition": "(0/-2)", "below_the_conduction_band_eV": {"HSE06": -0.64, "screened hybrid": -0.13, "r²SCAN+rVV10": -0.77}}, {"carriers": "a hole", "structure_in_HSE06": "No bond is made or broken. The largest moment is 0.12 μB, on Ga.", "transition": "(+1/0)", "above_the_valence_band_eV": {"HSE06": -0.27, "screened hybrid": 0.25}}, {"carriers": "two holes", "structure_in_HSE06": "Of the host's atoms, these have drawn apart: Ga–Ga from 2.46 to 4.32 Å.", "transition": "(+2/0)", "above_the_valence_band_eV": {"HSE06": -0.43, "screened hybrid": 0.01, "r²SCAN+rVV10": -0.83}}]}, "formation_energy_eV_per_formula_unit": {"HSE06": -1.55, "r²SCAN+rVV10": -1.46, "rev-vdW-DF2": -1.28}}, "formation_energy_when_neutral_eV": {"from α-S": {"HSE06": 5.96, "r²SCAN+rVV10": 6.0, "rev-vdW-DF2": 5.2}, "Ga-rich": {"HSE06": 2.86, "r²SCAN+rVV10": 3.07, "rev-vdW-DF2": 2.64}, "S-rich": {"HSE06": 5.96, "r²SCAN+rVV10": 6.0, "rev-vdW-DF2": 5.2}}, "energy_to_part_it_into_its_two_neutral_defects_eV": {"HSE06": 0.09, "r²SCAN+rVV10": 0.05, "rev-vdW-DF2": 0.05}, "charge_with_the_Fermi_level_at_mid_gap": {"HSE06": "0", "screened hybrid": "0", "r²SCAN+rVV10": "0", "rev-vdW-DF2": "0"}, "charges_stable_within_the_gap": {"HSE06": [2, 1, 0, -1, -2], "screened hybrid": [2, 1, 0, -1, -2]}, "charge_transition_levels": [{"transition": "(+2/+1)", "from_the_vacuum_eV": {"HSE06": -6.62, "screened hybrid": -6.73, "r²SCAN+rVV10": -6.79, "rev-vdW-DF2": -6.82, "r²SCAN+rVV10 with spin–orbit coupling": -6.79}, "above_the_valence_band_eV": {"HSE06": 0.16, "screened hybrid": 0.61, "r²SCAN+rVV10": -0.3, "rev-vdW-DF2": -0.37, "r²SCAN+rVV10 with spin–orbit coupling": -0.3}, "below_the_conduction_band_eV": {"HSE06": 3.08, "screened hybrid": 3.68, "r²SCAN+rVV10": 3.1, "rev-vdW-DF2": 2.8, "r²SCAN+rVV10 with spin–orbit coupling": 3.1}}, {"transition": "(+1/0)", "from_the_vacuum_eV": {"HSE06": -6.15, "screened hybrid": -6.18, "r²SCAN+rVV10": -6.18, "rev-vdW-DF2": -6.27, "r²SCAN+rVV10 with spin–orbit coupling": -6.18}, "above_the_valence_band_eV": {"HSE06": 0.63, "screened hybrid": 1.15, "r²SCAN+rVV10": 0.32, "rev-vdW-DF2": 0.18, "r²SCAN+rVV10 with spin–orbit coupling": 0.31}, "below_the_conduction_band_eV": {"HSE06": 2.61, "screened hybrid": 3.14, "r²SCAN+rVV10": 2.49, "rev-vdW-DF2": 2.25, "r²SCAN+rVV10 with spin–orbit coupling": 2.49}}, {"transition": "(0/-1)", "from_the_vacuum_eV": {"HSE06": -4.77, "screened hybrid": -4.89, "r²SCAN+rVV10": -4.82, "rev-vdW-DF2": -4.85, "r²SCAN+rVV10 with spin–orbit coupling": -4.82}, "above_the_valence_band_eV": {"HSE06": 2.01, "screened hybrid": 2.45, "r²SCAN+rVV10": 1.67, "rev-vdW-DF2": 1.59, "r²SCAN+rVV10 with spin–orbit coupling": 1.67}, "below_the_conduction_band_eV": {"HSE06": 1.23, "screened hybrid": 1.85, "r²SCAN+rVV10": 1.13, "rev-vdW-DF2": 0.83, "r²SCAN+rVV10 with spin–orbit coupling": 1.13}}, {"transition": "(-1/-2)", "from_the_vacuum_eV": {"HSE06": -3.79, "screened hybrid": -3.81, "r²SCAN+rVV10": -3.77, "rev-vdW-DF2": -3.97, "r²SCAN+rVV10 with spin–orbit coupling": -3.77}, "above_the_valence_band_eV": {"HSE06": 2.99, "screened hybrid": 3.52, "r²SCAN+rVV10": 2.72, "rev-vdW-DF2": 2.48, "r²SCAN+rVV10 with spin–orbit coupling": 2.72}, "below_the_conduction_band_eV": {"HSE06": 0.25, "screened hybrid": 0.77, "r²SCAN+rVV10": 0.09, "rev-vdW-DF2": -0.05, "r²SCAN+rVV10 with spin–orbit coupling": 0.09}}], "agreement_of_the_methods": "HSE06, r²SCAN+rVV10 and rev-vdW-DF2 agree on the sign of the formation energy from the elements, and span 0.80 eV, or 13% of the largest. HSE06, screened hybrid, r²SCAN+rVV10 and rev-vdW-DF2 agree on its charge at mid-gap. From the vacuum, the 4 functionals' (+2/+1) levels span 0.20 eV, or 6% of HSE06's gap. From the vacuum, the 4 functionals' (+1/0) levels span 0.12 eV, or 4% of HSE06's gap. From the vacuum, the 4 functionals' (0/-1) levels span 0.12 eV, or 4% of HSE06's gap. From the vacuum, the 4 functionals' (-1/-2) levels span 0.20 eV, or 6% of HSE06's gap.", "states": [{"charge": 2, "method": "HSE06", "net_spin_μB": 0, "structure": "A site of S is empty, and around it Ga–Ga is 2.68, 3.02 and 3.50 Å, against 3.60 Å in the perfect sheet. A site of S is empty, and around it Ga–Ga is 4.26, 4.34 and 4.87 Å, against 3.60 Å in the perfect sheet. The two sites are 3.60 Å apart, in one plane of atoms. Of the host's atoms, these have drawn together: Ga–Ga from 3.60 to 2.68 Å.", "one_electron_levels_in_the_gap_eV": {"HSE06": ["0.14: filled, 55% on Ga, 45% on S", "1.66: empty, 74% on Ga, 26% on S", "1.96: empty, 74% on Ga, 26% on S", "2.54: empty, 71% on Ga, 29% on S", "2.88: empty, 68% on Ga, 32% on S"], "r²SCAN+rVV10 with spin–orbit coupling": ["0.04 (×2): filled", "1.14 (×2): empty", "1.44 (×2): empty", "2.07 (×2): empty", "2.42 (×2): empty", "2.78 (×2): empty"]}, "charge_correction_eV": 3.07, "nearest_atoms": ["Ga -0.35 -1.24 0.98", "Ga 2.60 -0.58 1.03", "Ga 0.87 -3.63 1.09", "Ga 1.22 2.81 0.97", "Ga -3.05 2.82 1.01", "S -2.41 -1.52 2.15", "S 4.35 -1.54 2.20", "S 2.57 1.46 2.20", "S 2.63 -4.60 2.19", "S -4.43 1.55 2.28", "S 0.88 4.64 2.26", "S -0.85 -4.67 2.24", "S -2.69 4.67 2.27"]}, {"charge": 1, "method": "HSE06", "net_spin_μB": 1, "structure": "A site of S is empty, and around it Ga–Ga is 2.74, 2.96 and 3.43 Å, against 3.60 Å in the perfect sheet. A site of S is empty, and around it Ga–Ga is 3.23, 3.92 and 4.39 Å, against 3.60 Å in the perfect sheet. The two sites are 3.60 Å apart, in one plane of atoms. Of the host's atoms, these have drawn together: Ga–Ga from 3.60 to 2.74 Å. The sheet bends by 0.2 Å across the cell.", "largest_moments_μB": ["Ga 0.26", "Ga 0.22", "Ga 0.07", "Ga 0.06"], "one_electron_levels_in_the_gap_eV": {"HSE06": ["0.17: up, filled, 56% on Ga, 44% on S", "0.58: up, filled, 66% on Ga, 34% on S", "1.88: up, empty, 75% on Ga, 25% on S", "2.62: up, empty, 69% on Ga, 31% on S", "3.07: up, empty, 65% on Ga, 35% on S", "0.20: down, filled, 57% on Ga, 43% on S", "1.53: down, empty, 72% on Ga, 28% on S", "1.98: down, empty, 74% on Ga, 26% on S", "2.70: down, empty, 68% on Ga, 32% on S"], "r²SCAN+rVV10 with spin–orbit coupling": ["0.08 (×2): filled", "0.38: filled", "0.98: empty", "1.38: empty", "1.43: empty", "2.19: empty", "2.25: empty", "2.65: empty", "2.77: empty"]}, "charge_correction_eV": 0.78, "nearest_atoms": ["Ga -0.37 -1.14 0.92", "Ga 0.68 2.63 1.06", "Ga 2.53 -0.58 1.03", "Ga -2.55 2.67 1.07", "Ga 0.87 -3.58 1.06", "S -2.40 -1.53 2.12", "S 2.42 1.46 2.14", "S -4.28 1.57 2.20", "S 4.32 -1.53 2.19", "S 2.62 -4.59 2.17", "S 0.85 4.63 2.23", "S -0.84 -4.66 2.21", "S -2.66 4.67 2.24"]}, {"charge": 0, "method": "HSE06", "net_spin_μB": 0, "structure": "A site of S is empty, and around it Ga–Ga is 2.73, 2.98 and 3.41 Å, against 3.60 Å in the perfect sheet. A site of S is empty, and around it Ga–Ga is 2.68, 3.74 and 4.13 Å, against 3.60 Å in the perfect sheet. The two sites are 3.60 Å apart, in one plane of atoms. Of the host's atoms, these have drawn together: Ga–Ga from 3.60 to 2.68 Å and Ga–Ga from 3.60 to 2.73 Å. The sheet bends by 0.2 Å across the cell.", "one_electron_levels_in_the_gap_eV": {"HSE06": ["0.26: filled, 58% on Ga, 42% on S", "0.65: filled, 62% on Ga, 38% on S", "1.99: empty, 74% on Ga, 26% on S", "2.75: empty, 68% on Ga, 32% on S"], "r²SCAN+rVV10 with spin–orbit coupling": ["0.17 (×2): filled", "0.56 (×2): filled", "1.50 (×2): empty", "2.28 (×2): empty"]}, "nearest_atoms": ["Ga -0.40 -1.11 0.91", "Ga 0.41 2.53 1.16", "Ga -2.27 2.56 1.17", "Ga 2.52 -0.55 1.02", "Ga 0.86 -3.53 1.06", "S 2.36 1.45 2.16", "S -2.41 -1.54 2.12", "S -4.22 1.56 2.21", "S 4.31 -1.53 2.18", "S 2.61 -4.58 2.16", "S 0.83 4.63 2.22", "S -0.84 -4.65 2.20", "S -2.65 4.66 2.23"]}, {"charge": -1, "method": "HSE06", "net_spin_μB": 1, "structure": "A site of S is empty, and around it Ga–Ga is 2.63, 2.67 and 3.48 Å, against 3.60 Å in the perfect sheet. A site of S is empty, and around it Ga–Ga is 2.65, 3.79 and 4.23 Å, against 3.60 Å in the perfect sheet. The two sites are 3.60 Å apart, in one plane of atoms. Of the host's atoms, these have drawn together: Ga–Ga from 3.60 to 2.63 Å, Ga–Ga from 3.60 to 2.65 Å and Ga–Ga from 3.60 to 2.67 Å. The sheet bends by 0.2 Å across the cell.", "largest_moments_μB": ["Ga 0.26", "Ga 0.17", "Ga 0.11", "Ga 0.08"], "one_electron_levels_in_the_gap_eV": {"HSE06": ["0.14: up, filled, 64% on S, 36% on Ga", "0.31: up, filled, 57% on Ga, 43% on S", "0.74: up, filled, 62% on Ga, 38% on S", "1.29: up, filled, 73% on Ga, 27% on S", "3.10: up, empty, 66% on Ga, 34% on S", "0.15: down, filled, 64% on S, 36% on Ga", "0.47: down, filled, 62% on Ga, 38% on S", "0.77: down, filled, 62% on Ga, 38% on S", "2.21: down, empty, 74% on Ga, 26% on S", "3.19: down, empty, 65% on Ga, 35% on S"], "r²SCAN+rVV10 with spin–orbit coupling": ["0.14 (×2): filled", "0.27: filled", "0.37: filled", "0.67 (×2): filled", "1.14: filled", "1.77: empty", "2.64: empty", "2.73: empty"]}, "charge_correction_eV": 0.76, "nearest_atoms": ["Ga -0.24 -1.16 1.00", "Ga -2.22 2.57 1.23", "Ga 0.43 2.56 1.22", "Ga 2.33 -0.48 1.11", "Ga 0.77 -3.59 1.00", "S -2.36 -1.55 2.18", "S -4.19 1.57 2.25", "S 2.40 1.56 2.22", "S 4.25 -1.51 2.18", "S 2.57 -4.59 2.16", "S 0.84 4.69 2.25", "S -2.64 4.69 2.26"], "next_states_found": [{"higher_by_eV": {"HSE06": 0.14}, "net_spin_μB": 1, "structure": "A site of S is empty, and around it Ga–Ga is 2.82, 2.88 and 3.40 Å, against 3.60 Å in the perfect sheet. A site of S is empty, and around it Ga–Ga is 2.85 (×2) and 3.37 Å, against 3.60 Å in the perfect sheet. The two sites are 3.60 Å apart, in one plane of atoms. The sheet bends by 0.2 Å across the cell."}]}, {"charge": -2, "method": "HSE06", "net_spin_μB": 0, "structure": "One Ga lies 0.06 Å inwards and 1.04 Å sideways from a site of Ga, with 3 Ga at 2.49 and 2.51 (×2) Å and 1 S at 2.51 Å. A site of S is empty, and around it Ga–Ga is 3.57 Å, against 3.60 Å in the perfect sheet. A site of S is empty, and around it Ga–Ga is 2.64 Å, against 3.60 Å in the perfect sheet. Of the host's atoms, these have drawn together: Ga–Ga from 3.60 to 2.64 Å. The sheet bends by 0.2 Å across the cell.", "Bader_charges_e": ["Ga +0.24"], "one_electron_levels_in_the_gap_eV": {"HSE06": ["0.10: filled, 62% on S, 38% on Ga", "0.26: filled, 63% on S, 37% on Ga", "0.59: filled, 62% on Ga, 38% on S", "0.86: filled, 62% on Ga, 38% on S", "1.55: filled, 73% on Ga, 27% on S"], "r²SCAN+rVV10 with spin–orbit coupling": ["0.09 (×2): filled", "0.26 (×2): filled", "0.52 (×2): filled", "0.77 (×2): filled", "1.45 (×2): filled"]}, "charge_correction_eV": 3.06, "nearest_atoms": ["Ga -0.11 -0.83 1.10", "Ga -2.13 2.99 1.27", "Ga 0.51 2.98 1.26", "Ga 2.25 0.03 1.22", "S -2.31 -1.16 2.24", "Ga 0.73 -3.19 0.98", "Ga -0.70 -0.25 -1.25", "S -4.13 1.98 2.28", "Ga -4.15 -0.11 1.25", "S 4.28 -1.08 2.19", "S 2.51 2.09 2.29", "Ga -2.57 -3.22 1.20", "S 2.59 -4.17 2.16", "S -2.58 5.12 2.28"], "next_states_found": [{"higher_by_eV": {"HSE06": 0.21}, "net_spin_μB": 0, "structure": "A site of S is empty, and around it Ga–Ga is 2.72 (×2) and 3.40 Å, against 3.60 Å in the perfect sheet. A site of S is empty, and around it Ga–Ga is 2.72, 2.75 and 3.36 Å, against 3.60 Å in the perfect sheet. The two sites are 3.60 Å apart, in one plane of atoms. Of the host's atoms, these have drawn together: Ga–Ga from 3.60 to 2.72 Å (×3) and Ga–Ga from 3.60 to 2.75 Å. The sheet bends by 0.2 Å across the cell."}]}], "lowest_neutral_shapes_of_the_search": [{"method": "r²SCAN+rVV10, roughly, in the small cell", "above_the_lowest_eV": 0.0, "net_spin_μB": 0, "structure": "A site of S is empty, and around it Ga–Ga is 2.70, 3.01 and 3.39 Å, against 3.58 Å in the perfect sheet. A site of S is empty, and around it Ga–Ga is 2.69, 3.70 and 4.09 Å, against 3.58 Å in the perfect sheet. The two sites are 3.57 Å apart, in one plane of atoms. Of the host's atoms, these have drawn together: Ga–Ga from 3.58 to 2.69 Å and Ga–Ga from 3.58 to 2.70 Å."}, {"method": "r²SCAN+rVV10, roughly, in the small cell", "above_the_lowest_eV": 0.57, "net_spin_μB": 0, "structure": "One Ga lies 0.94 Å sideways from a site of Ga, with 3 Ga at 2.46, 2.53 and 2.56 Å and 1 S at 2.51 Å. A site of S is empty, and around it Ga–Ga is 3.49 Å, against 3.58 Å in the perfect sheet. A site of S is empty, and around it Ga–Ga is 4.11 Å, against 3.58 Å in the perfect sheet."}], "run_times": ["r²SCAN+rVV10 single point in our DFT code (48 atoms): 14 s on 4 vCPUs (AMD EPYC).", "r²SCAN+rVV10 rough relaxations of the search, up to eight in turn, in our DFT code, 15 runs (46 atoms): 60 to 727 s each on 4 vCPUs (AMD EPYC, Intel Xeon).", "relaxations with a learned potential, and not DFT (46 atoms): 3 s on one shared H100.", "relaxations with the learned potential PET-MAD, and not DFT (46 atoms): 110 s on 16 vCPUs (AMD EPYC).", "r²SCAN+rVV10 single point in our DFT code, 7 runs (142 to 144 atoms): 38 to 190 s each on 16 vCPUs (AMD EPYC, Intel Xeon).", "r²SCAN+rVV10 relaxation in our DFT code, 11 runs (142 atoms): 52 to 298 s each on 16 vCPUs (AMD EPYC, Intel Xeon).", "HSE06 single point in our DFT code (144 atoms): 14 s on one H200.", "HSE06 relaxation in our DFT code, 13 runs (142 atoms): 10 to 32 s each on one H200.", "HSE06 search for a lower electronic state in our DFT code, 5 runs (142 atoms): 27 to 42 s each on one H200.", "r²SCAN+rVV10 search for a lower electronic state in our DFT code, 5 runs (142 atoms): 186 to 295 s each on 16 vCPUs (AMD EPYC, Intel Xeon).", "screened hybrid single point in our DFT code (144 atoms): 35 s on one H200.", "screened hybrid single point with a search for a lower electronic state in our DFT code, 5 runs (142 atoms): 47 to 111 s each on one H200.", "rev-vdW-DF2 single point in our DFT code (144 atoms): 43 s on 16 vCPUs (AMD EPYC).", "rev-vdW-DF2 relaxation with a search for a lower electronic state in our DFT code, 5 runs (142 atoms): 74 to 310 s each on 16 vCPUs (AMD EPYC, Intel Xeon).", "r²SCAN+rVV10 spin–orbit single point in our DFT code (144 atoms): 12 s on one H200.", "r²SCAN+rVV10 spin–orbit single point with a search for a lower electronic state in our DFT code, 5 runs (142 atoms): 11 to 32 s each on one H200."]}